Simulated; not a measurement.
{"formula": "K3Tl3OsO8", "space_group": "C2/m", "property": "band gap", "method": {"name": "HSE06, without phonons or spin–orbit coupling", "program": "dft", "known_error": "In our one test on a magnet of a 4d or 5d metal HSE06's gap was about 2 eV wider than the measured one, and in 44 magnetic insulators of 3d metals it missed by 0.7 eV on average."}, "notes": ["Whether the gap is direct is judged in the zone of the magnetic cell, which is twice as large as the crystal's primitive cell and folds its bands.", "Spin–orbit coupling, which is left out, may change this gap.", "The remaining notes are on the crystal's structure and ground state.", "The magnetic orders were compared without spin–orbit coupling, which is strong on Os, and can change which is lowest.", "r²SCAN can choose the wrong magnetic order, or give one to a crystal that really has none."], "caution": "The crystal's structure or ground state is in some doubt; see the notes after the results.", "values": {"band_gap_eV": 1.19, "gap_type": "indirect, but nearly direct", "least_direct_gap_eV": 1.21, "band_gap_with_spin_orbit_eV": null}, "structure": {"cell": {"a": 12.818, "b": 6.978, "c": 11.818, "beta": 106.36}, "sites": [["K", "2a", 0, 0, 0], ["K", "2d", 0, 0.5, 0.5], ["K", "8j", 0.0009, 0.2493, 0.2588], ["Tl", "4e", 0.25, 0.25, 0], ["Tl", "4f", 0.25, 0.25, 0.5], ["Tl", "4i", 0.2444, 0, 0.7451], ["Os", "4i", 0.2487, 0, 0.2548], ["O", "4i", 0.1444, 0, 0.8594], ["O", "4i", 0.1626, 0, 0.3743], ["O", "4i", 0.3402, 0, 0.1553], ["O", "4i", 0.3422, 0, 0.6224], ["O", "8j", 0.1619, 0.1983, 0.1624], ["O", "8j", 0.1635, 0.2934, 0.6417]], "relaxed_in": "r²SCAN", "starting_structure": "a calculated one from the Alexandria database"}, "ground_state": {"method": "r²SCAN", "program": "dft", "energy_above_hull_meV_per_atom": 51, "band_gap_eV": 0.68, "band_gap_with_spin_orbit_eV": 0.56, "magnetic_order": "antiferromagnetic", "kind_of_order_is_decided_in_this_method": false}, "notes_on_the_results": {"notes": ["HSE06 with spin–orbit coupling isn't set up here for magnets. The change that the coupling makes in r²SCAN would leave a gap of 1.08 eV, but what it does to this partly filled shell there needn't hold in HSE06.", "The remaining notes are on the crystal's structure and ground state.", "The crystal's relaxation began in space group R-3m with 15 atoms in the primitive cell, and didn't keep that symmetry.", "The magnetic order is undecided, since the orders that were compared may have ended in different structures or states.", "The pattern of the opposed spins is in doubt, since the order that was lowest in rougher runs seems to lack a change of structure by which the ground state gained.", "Against the structure on which the magnetic orders were first compared, the lowest one's relaxation strains the crystal by up to 1.9% and shifts atoms by up to 0.28 Å.", "The ground state's band edges weren't searched for again with spin–orbit coupling, so its gap with that may be too wide."]}, "run_times": {"this_property": ["HSE06 single point with band energies (60 atoms, 9 k-points, bands at 3 k-points, spin-polarised): 2.4 min on 32 vCPUs (Intel Xeon)."]}}